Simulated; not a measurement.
{"material": "amorphous Y₀.₆Si₀.₄O₁.₇ on 4H-SiC", "family": "amorphous insulators on GaN and silicon carbide", "design": {"channel": "4H-SiC", "host": "Y", "guest": "Si", "share": 0.4, "nitrogen": 0}, "what": "one periodic stack of amorphous Y₀.₆Si₀.₄O₁.₇ and 4H-SiC(0001), with two interfaces", "formula": "Y22C120H24O75Si135", "method": "Quenched from the melt with the learned potential PET-MAD, and partly relaxed in r²SCAN with the channel's inner planes held. The barriers use this stack's line-up, HSE06 edges for the channel, and dielectric-dependent PBE0 edges for the vibrating glass. The channel is two mirrored halves, whose backs are capped with hydrogen and face each other across a gap.", "check_against_measurements": {"summary": "Barriers for holes were compared with 18 photoemission values from three groups, mostly of simple oxides on GaN. A change of insulator within one group's values was 0.63 eV off, against 1.03 eV for predicting no change, but among the metal oxides alone it was hardly better than predicting no change. Barriers for electrons failed the same check (1.6 eV off, no better than no change), and oxynitrides, the interface's own dipole and the other properties are unchecked.", "properties": {"barrier for holes": {"bar": "missed, with an error in a change of 0.63 eV, where 0.5 was allowed and predicting no change gives 1.03", "least_change_taken_as_resolved": "0.65 eV"}}, "failed": {"barrier for electrons": "an error in a change of 1.63 eV, against a bar of 0.50 and 1.60 for predicting no change"}}, "known_limit": "Against 12 measured cases on GaN and SiC, ten of this method's conduction edges were within about 0.8 eV, as often high as low. MgO's was about 3 eV too low, and that of an oxide of Al and Ti 1.5 eV too high. So a change in the barrier for electrons between insulators was no better than predicting none.", "caveats": ["By our own rule, a cell is partly crystallised if its cations' strongest Bragg peak is over half a perfect crystal's. Glassy ones have 0.15 to 0.4 of it, and some lie between.", "The hybrid's gaps of these glasses can miss those of real films by about 2 eV either way. Silica's is 9.9 eV against a measured 8.9 (Afanas'ev and Stesmans, 2000), and MgO's barriers on GaN are 2.3 eV for holes and 0.1 for electrons, against a measured 1.2 and 2.8 (Supardan and colleagues, 2019)."], "quench_ps": 13.8, "partly_crystallised": false, "strongest_bragg_peak_of_the_cations": 0.18, "barriers_ev": {"electrons": 0.857, "holes": 2.914}, "r2scan_gap_at_one_k_point_ev": 2.916, "largest_force_left_ev_angstrom": 0.071, "structure_from_learned_potential": {"lattice_angstrom": [[9.228, 5.328, 0.0], [-9.228, 5.328, 0.0], [0.0, 0.0, 46.553]], "sites_fractional": [["Si", 0.9983, 0.5045, 0.5897], ["Si", 0.1693, 0.8355, 0.5889], ["Si", 0.0008, 0.0022, 0.5904], ["Si", 0.162, 0.3369, 0.5895], ["Si", 0.3359, 0.6735, 0.5867], ["Si", 0.3311, 0.1685, 0.5905], ["Si", 0.497, 0.501, 0.5896], ["Si", 0.6665, 0.8381, 0.5865], ["Si", 0.5013, 0.0079, 0.5869], ["Si", 0.667, 0.3373, 0.5903], ["Si", 0.8315, 0.6699, 0.5893], ["Si", 0.8329, 0.1701, 0.5907], ["C", 0.1675, 0.6689, 0.575], ["C", 0.3331, 0.0045, 0.5754], ["C", 0.1659, 0.17, 0.5766], ["C", 0.3314, 0.5029, 0.5758], ["C", 0.5008, 0.8391, 0.5737], ["C", 0.4978, 0.3343, 0.5764], ["C", 0.6648, 0.669, 0.5754], ["C", 0.8351, 0.0035, 0.5759], ["C", 0.6686, 0.1716, 0.5755], ["C", 0.8323, 0.5042, 0.5759], ["C", 0.0006, 0.8359, 0.576], ["C", 0.9969, 0.3362, 0.5757], ["Si", 0.1664, 0.6666, 0.5345], ["Si", 0.3331, 0.0013, 0.5347], ["Si", 0.1665, 0.1671, 0.5353], ["Si", 0.3326, 0.5001, 0.5348], ["Si", 0.5, 0.8342, 0.5336], ["Si", 0.4993, 0.333, 0.5354], ["Si", 0.6665, 0.6667, 0.5346], ["Si", 0.8342, 0.001, 0.5349], ["Si", 0.6676, 0.1681, 0.5349], ["Si", 0.8331, 0.5006, 0.5351], ["Si", 0.9999, 0.8337, 0.5351], ["Si", 0.9991, 0.3337, 0.5351], ["C", 0.1667, 0.5, 0.5212], ["C", 0.3333, 0.8333, 0.5212], ["C", 0.1667, 1.0, 0.5212], ["C", 0.3333, 0.3333, 0.5212], ["C", 0.5, 0.6667, 0.5212], ["C", 0.5, 0.1667, 0.5212], ["C", 0.6667, 0.5, 0.5212], ["C", 0.8333, 0.8333, 0.5212], ["C", 0.6667, 1.0, 0.5212], ["C", 0.8333, 0.3333, 0.5212], ["C", 0.0, 0.6667, 0.5212], ["C", 0.0, 0.1667, 0.5212], ["Si", 0.1667, 0.5, 0.4805], ["Si", 0.3333, 0.8333, 0.4805], ["Si", 0.1667, 1.0, 0.4805], ["Si", 0.3333, 0.3333, 0.4805], ["Si", 0.5, 0.6667, 0.4805], ["Si", 0.5, 0.1667, 0.4805], ["Si", 0.6667, 0.5, 0.4805], ["Si", 0.8333, 0.8333, 0.4805], ["Si", 0.6667, 1.0, 0.4805], ["Si", 0.8333, 0.3333, 0.4805], ["Si", 0.0, 0.6667, 0.4805], ["Si", 0.0, 0.1667, 0.4805], ["C", 0.1667, 0.6667, 0.4669], ["C", 0.3333, 0.0, 0.4669], ["C", 0.1667, 0.1667, 0.4669], ["C", 0.3333, 0.5, 0.4669], ["C", 0.5, 0.8333, 0.4669], ["C", 0.5, 0.3333, 0.4669], ["C", 0.6667, 0.6667, 0.4669], ["C", 0.8333, 0.0, 0.4669], ["C", 0.6667, 0.1667, 0.4669], ["C", 0.8333, 0.5, 0.4669], ["C", 0.0, 0.8333, 0.4669], ["C", 0.0, 0.3333, 0.4669], ["Si", 0.1667, 0.6667, 0.4264], ["Si", 0.3333, 0.0, 0.4264], ["Si", 0.1667, 0.1667, 0.4264], ["Si", 0.3333, 0.5, 0.4264], ["Si", 0.5, 0.8333, 0.4264], ["Si", 0.5, 0.3333, 0.4264], ["Si", 0.6667, 0.6667, 0.4264], ["Si", 0.8333, 0.0, 0.4264], ["Si", 0.6667, 0.1667, 0.4264], ["Si", 0.8333, 0.5, 0.4264], ["Si", 0.0, 0.8333, 0.4264], ["Si", 0.0, 0.3333, 0.4264], ["C", 1.0, 0.5, 0.413], ["C", 0.1667, 0.8333, 0.413], ["C", 0.0, 0.0, 0.413], ["C", 0.1667, 0.3333, 0.413], ["C", 0.3333, 0.6667, 0.413], ["C", 0.3333, 0.1667, 0.413], ["C", 0.5, 0.5, 0.413], ["C", 0.6667, 0.8333, 0.413], ["C", 0.5, 1.0, 0.413], ["C", 0.6667, 0.3333, 0.413], ["C", 0.8333, 0.6667, 0.413], ["C", 0.8333, 0.1667, 0.413], ["Si", 1.0, 0.5, 0.3723], ["Si", 0.1667, 0.8333, 0.3723], ["Si", 0.0, 0.0, 0.3723], ["Si", 0.1667, 0.3333, 0.3723], ["Si", 0.3333, 0.6667, 0.3723], ["Si", 0.3333, 0.1667, 0.3723], ["Si", 0.5, 0.5, 0.3723], ["Si", 0.6667, 0.8333, 0.3723], ["Si", 0.5, 1.0, 0.3723], ["Si", 0.6667, 0.3333, 0.3723], ["Si", 0.8333, 0.6667, 0.3723], ["Si", 0.8333, 0.1667, 0.3723], ["C", 0.1667, 0.6667, 0.3588], ["C", 0.3333, 0.0, 0.3588], ["C", 0.1667, 0.1667, 0.3588], ["C", 0.3333, 0.5, 0.3588], ["C", 0.5, 0.8333, 0.3588], ["C", 0.5, 0.3333, 0.3588], ["C", 0.6667, 0.6667, 0.3588], ["C", 0.8333, 0.0, 0.3588], ["C", 0.6667, 0.1667, 0.3588], ["C", 0.8333, 0.5, 0.3588], ["C", 0.0, 0.8333, 0.3588], ["C", 0.0, 0.3333, 0.3588], ["H", 0.1667, 0.6667, 0.3358], ["H", 0.3333, 0.0, 0.3358], ["H", 0.1667, 0.1667, 0.3358], ["H", 0.3333, 0.5, 0.3358], ["H", 0.5, 0.8333, 0.3358], ["H", 0.5, 0.3333, 0.3358], ["H", 0.6667, 0.6667, 0.3358], ["H", 0.8333, 0.0, 0.3358], ["H", 0.6667, 0.1667, 0.3358], ["H", 0.8333, 0.5, 0.3358], ["H", 0.0, 0.8333, 0.3358], ["H", 0.0, 0.3333, 0.3358], ["Si", 0.9989, 0.5007, 0.9986], ["Si", 0.1677, 0.8406, 0.0], ["Si", 0.0002, 0.0037, 0.0001], ["Si", 0.1651, 0.3346, 0.0007], ["Si", 0.3395, 0.6701, 0.9994], ["Si", 0.3356, 0.1726, 0.001], ["Si", 0.501, 0.4985, 0.0005], ["Si", 0.6662, 0.834, 0.0003], ["Si", 0.4907, 0.9964, 0.9996], ["Si", 0.6647, 0.3356, 0.9997], ["Si", 0.8339, 0.6682, 0.9988], ["Si", 0.833, 0.1676, 0.0003], ["C", 0.1694, 0.6706, 0.0117], ["C", 0.3316, 0.0039, 0.0142], ["C", 0.1669, 0.1688, 0.0138], ["C", 0.3334, 0.5008, 0.0128], ["C", 0.5009, 0.8361, 0.0139], ["C", 0.5011, 0.3349, 0.0151], ["C", 0.6664, 0.6675, 0.013], ["C", 0.8325, 0.0005, 0.0136], ["C", 0.6634, 0.1655, 0.0115], ["C", 0.8326, 0.5005, 0.013], ["C", 0.9999, 0.8365, 0.0129], ["C", 0.9988, 0.335, 0.0138], ["Si", 0.1672, 0.6673, 0.0533], ["Si", 0.3329, 0.0006, 0.0544], ["Si", 0.1667, 0.1668, 0.0543], ["Si", 0.3332, 0.5001, 0.0539], ["Si", 0.5001, 0.8339, 0.0542], ["Si", 0.5005, 0.3338, 0.0547], ["Si", 0.6668, 0.6666, 0.0538], ["Si", 0.8331, 0.9999, 0.0541], ["Si", 0.666, 0.1665, 0.0535], ["Si", 0.833, 0.5, 0.0536], ["Si", 1.0, 0.8339, 0.0538], ["Si", 0.9997, 0.3338, 0.0541], ["C", 0.1667, 0.5, 0.0675], ["C", 0.3333, 0.8333, 0.0675], ["C", 0.1667, 1.0, 0.0675], ["C", 0.3333, 0.3333, 0.0675], ["C", 0.5, 0.6667, 0.0675], ["C", 0.5, 0.1667, 0.0675], ["C", 0.6667, 0.5, 0.0675], ["C", 0.8333, 0.8333, 0.0675], ["C", 0.6667, 1.0, 0.0675], ["C", 0.8333, 0.3333, 0.0675], ["C", 0.0, 0.6667, 0.0675], ["C", 0.0, 0.1667, 0.0675], ["Si", 0.1667, 0.5, 0.1082], ["Si", 0.3333, 0.8333, 0.1082], ["Si", 0.1667, 1.0, 0.1082], ["Si", 0.3333, 0.3333, 0.1082], ["Si", 0.5, 0.6667, 0.1082], ["Si", 0.5, 0.1667, 0.1082], ["Si", 0.6667, 0.5, 0.1082], ["Si", 0.8333, 0.8333, 0.1082], ["Si", 0.6667, 1.0, 0.1082], ["Si", 0.8333, 0.3333, 0.1082], ["Si", 0.0, 0.6667, 0.1082], ["Si", 0.0, 0.1667, 0.1082], ["C", 0.1667, 0.6667, 0.1217], ["C", 0.3333, 0.0, 0.1217], ["C", 0.1667, 0.1667, 0.1217], ["C", 0.3333, 0.5, 0.1217], ["C", 0.5, 0.8333, 0.1217], ["C", 0.5, 0.3333, 0.1217], ["C", 0.6667, 0.6667, 0.1217], ["C", 0.8333, 0.0, 0.1217], ["C", 0.6667, 0.1667, 0.1217], ["C", 0.8333, 0.5, 0.1217], ["C", 0.0, 0.8333, 0.1217], ["C", 0.0, 0.3333, 0.1217], ["Si", 0.1667, 0.6667, 0.1623], ["Si", 0.3333, 0.0, 0.1623], ["Si", 0.1667, 0.1667, 0.1623], ["Si", 0.3333, 0.5, 0.1623], ["Si", 0.5, 0.8333, 0.1623], ["Si", 0.5, 0.3333, 0.1623], ["Si", 0.6667, 0.6667, 0.1623], ["Si", 0.8333, 0.0, 0.1623], ["Si", 0.6667, 0.1667, 0.1623], ["Si", 0.8333, 0.5, 0.1623], ["Si", 0.0, 0.8333, 0.1623], ["Si", 0.0, 0.3333, 0.1623], ["C", 1.0, 0.5, 0.1757], ["C", 0.1667, 0.8333, 0.1757], ["C", 0.0, 0.0, 0.1757], ["C", 0.1667, 0.3333, 0.1757], ["C", 0.3333, 0.6667, 0.1757], ["C", 0.3333, 0.1667, 0.1757], ["C", 0.5, 0.5, 0.1757], ["C", 0.6667, 0.8333, 0.1757], ["C", 0.5, 1.0, 0.1757], ["C", 0.6667, 0.3333, 0.1757], ["C", 0.8333, 0.6667, 0.1757], ["C", 0.8333, 0.1667, 0.1757], ["Si", 1.0, 0.5, 0.2163], ["Si", 0.1667, 0.8333, 0.2163], ["Si", 0.0, 0.0, 0.2163], ["Si", 0.1667, 0.3333, 0.2163], ["Si", 0.3333, 0.6667, 0.2163], ["Si", 0.3333, 0.1667, 0.2163], ["Si", 0.5, 0.5, 0.2163], ["Si", 0.6667, 0.8333, 0.2163], ["Si", 0.5, 1.0, 0.2163], ["Si", 0.6667, 0.3333, 0.2163], ["Si", 0.8333, 0.6667, 0.2163], ["Si", 0.8333, 0.1667, 0.2163], ["C", 0.1667, 0.6667, 0.2299], ["C", 0.3333, 0.0, 0.2299], ["C", 0.1667, 0.1667, 0.2299], ["C", 0.3333, 0.5, 0.2299], ["C", 0.5, 0.8333, 0.2299], ["C", 0.5, 0.3333, 0.2299], ["C", 0.6667, 0.6667, 0.2299], ["C", 0.8333, 0.0, 0.2299], ["C", 0.6667, 0.1667, 0.2299], ["C", 0.8333, 0.5, 0.2299], ["C", 0.0, 0.8333, 0.2299], ["C", 0.0, 0.3333, 0.2299], ["H", 0.1667, 0.6667, 0.2529], ["H", 0.3333, 0.0, 0.2529], ["H", 0.1667, 0.1667, 0.2529], ["H", 0.3333, 0.5, 0.2529], ["H", 0.5, 0.8333, 0.2529], ["H", 0.5, 0.3333, 0.2529], ["H", 0.6667, 0.6667, 0.2529], ["H", 0.8333, 0.0, 0.2529], ["H", 0.6667, 0.1667, 0.2529], ["H", 0.8333, 0.5, 0.2529], ["H", 0.0, 0.8333, 0.2529], ["H", 0.0, 0.3333, 0.2529], ["O", 0.8893, 0.1967, 0.8163], ["O", 0.8908, 0.5584, 0.846], ["Y", 0.9537, 0.0274, 0.8267], ["Y", 0.2607, 0.2692, 0.769], ["Si", 0.3116, 0.1703, 0.6604], ["O", 0.236, 0.7559, 0.9236], ["O", 0.1584, 0.195, 0.8124], ["Y", 0.4246, 0.3994, 0.7042], ["Y", 0.8136, 0.647, 0.7189], ["O", 0.2926, 0.999, 0.8472], ["O", 0.8254, 0.6807, 0.6249], ["O", 0.3542, 0.1933, 0.9657], ["Si", 0.5164, 0.7583, 0.9436], ["Si", 0.3186, 0.9117, 0.941], ["O", 0.8459, 0.8513, 0.6791], ["Y", 0.9534, 0.3291, 0.7241], ["O", 0.8681, 0.3453, 0.7732], ["Y", 0.9962, 0.6597, 0.9367], ["O", 0.288, 0.1613, 0.7295], ["Si", 0.4967, 0.3333, 0.951], ["O", 0.5007, 0.4769, 0.9655], ["O", 0.4567, 0.2615, 0.7883], ["O", 0.051, 0.3511, 0.8709], ["O", 0.5246, 0.8623, 0.6694], ["O", 0.2029, 0.7215, 0.8577], ["Y", 0.3997, 0.1598, 0.8792], ["O", 0.3608, 0.7036, 0.6237], ["O", 0.7264, 0.6786, 0.8562], ["O", 0.4132, 0.5768, 0.8626], ["O", 0.0345, 0.2439, 0.7633], ["O", 0.4446, 0.4881, 0.8056], ["Si", 0.8739, 0.6761, 0.8653], ["O", 0.1309, 0.7821, 0.8069], ["O", 0.9961, 0.5016, 0.9641], ["O", 0.8904, 0.0962, 0.7044], ["O", 0.9902, 0.1824, 0.9185], ["Si", 0.5162, 0.3848, 0.8135], ["O", 0.4792, 0.351, 0.848], ["O", 0.2593, 0.7046, 0.6866], ["Si", 0.1897, 0.0063, 0.7144], ["O", 0.7656, 0.3543, 0.7169], ["O", 0.1185, 0.5941, 0.7356], ["O", 0.9043, 0.0681, 0.8706], ["O", 0.3216, 0.1554, 0.6262], ["O", 0.6773, 0.2097, 0.8744], ["O", 0.2048, 0.0097, 0.6783], ["Y", 0.2138, 0.6636, 0.7805], ["O", 0.1522, 0.3427, 0.6246], ["Y", 0.6976, 0.3421, 0.6692], ["Y", 0.3647, 0.7297, 0.8868], ["O", 0.5032, 0.9954, 0.6227], ["O", 0.6571, 0.8283, 0.9648], ["Y", 0.6837, 0.3753, 0.7614], ["O", 0.3727, 0.6798, 0.9647], ["O", 0.6674, 0.5218, 0.6822], ["O", 0.7464, 0.8154, 0.7311], ["O", 0.847, 0.6757, 0.9646], ["O", 0.853, 0.1673, 0.965], ["O", 0.5972, 0.5003, 0.7393], ["O", 0.1452, 0.3162, 0.9654], ["Si", 0.1728, 0.8353, 0.841], ["O", 0.0113, 0.8295, 0.8514], ["O", 0.1127, 0.4517, 0.8045], ["Y", 0.6429, 0.6631, 0.6526], ["O", 0.6704, 0.3367, 0.6247], ["O", 0.6885, 0.4653, 0.8068], ["Y", 0.5271, 0.6632, 0.7547], ["Si", 0.5049, 0.8566, 0.6349], ["Y", 0.8604, 0.3435, 0.8487], ["Si", 0.046, 0.2078, 0.8853], ["Y", 0.2477, 0.3889, 0.8392], ["O", 0.5295, 0.8863, 0.9219], ["O", 0.1742, 0.861, 0.9642], ["Si", 0.8671, 0.9374, 0.7099], ["O", 0.4358, 0.5984, 0.6827], ["O", 0.2001, 0.2225, 0.8777], ["Si", 0.1483, 0.7121, 0.7108], ["O", 0.8353, 0.1634, 0.6255], ["O", 0.4514, 0.9716, 0.9653], ["O", 0.6399, 0.3322, 0.9644], ["O", 0.4324, 0.7304, 0.7911], ["O", 0.2353, 0.2597, 0.672], ["O", 0.7891, 0.8302, 0.8054], ["O", 0.019, 0.9457, 0.7224], ["Y", 0.5691, 0.7344, 0.8282], ["O", 0.4978, 0.3434, 0.9164], ["O", 0.4951, 0.5072, 0.6241], ["Y", 0.6949, 0.0344, 0.8917], ["Y", 0.8786, 0.6809, 0.8029], ["O", 0.2206, 0.8763, 0.725], ["Si", 0.9768, 0.3038, 0.7891], ["Y", 0.0178, 0.8219, 0.6512], ["O", 0.6429, 0.841, 0.6228], ["Y", 0.5656, 0.5378, 0.8894], ["O", 0.4651, 0.2354, 0.677], ["O", 0.8716, 0.6107, 0.761], ["O", 0.4589, 0.7796, 0.7265], ["Y", 0.1672, 0.52, 0.6509], ["O", 0.0036, 0.0017, 0.626], ["O", 0.0082, 0.3636, 0.6789], ["Si", 0.4266, 0.7387, 0.6938], ["O", 0.176, 0.8338, 0.6235], ["O", 0.3318, 0.459, 0.7423], ["O", 0.0076, 0.5192, 0.6244], ["O", 0.8572, 0.638, 0.8988], ["Si", 0.0012, 0.1751, 0.9529], ["O", 0.0105, 0.6864, 0.6915], ["O", 0.499, 0.644, 0.919], ["Y", 0.9869, 0.1654, 0.6561], ["O", 0.3544, 0.0326, 0.9173], ["O", 0.5639, 0.8763, 0.8614], ["O", 0.002, 0.0308, 0.9648]]}, "structure_after_r2scan": {"lattice_angstrom": [[9.228, 5.328, 0.0], [-9.228, 5.328, 0.0], [0.0, 0.0, 46.553]], "sites_fractional": [["Si", 0.9982, 0.5015, 0.5892], ["Si", 0.17, 0.8326, 0.5885], ["Si", 0.0014, 0.9978, 0.5901], ["Si", 0.1624, 0.3328, 0.5892], ["Si", 0.3356, 0.6697, 0.5866], ["Si", 0.3321, 0.165, 0.5899], ["Si", 0.4967, 0.4973, 0.5893], ["Si", 0.6665, 0.8339, 0.5866], ["Si", 0.5015, 0.0035, 0.5873], ["Si", 0.667, 0.3343, 0.5899], ["Si", 0.8317, 0.6663, 0.5885], ["Si", 0.8333, 0.1669, 0.5908], ["C", 0.1677, 0.666, 0.5748], ["C", 0.3344, 0.0016, 0.5753], ["C", 0.1664, 0.1667, 0.5764], ["C", 0.3313, 0.4998, 0.5757], ["C", 0.501, 0.8357, 0.5739], ["C", 0.4982, 0.3314, 0.5761], ["C", 0.6648, 0.666, 0.5752], ["C", 0.835, 0.0002, 0.5762], ["C", 0.6683, 0.1681, 0.5758], ["C", 0.8323, 0.5009, 0.5755], ["C", 0.0011, 0.8327, 0.5756], ["C", 0.9972, 0.3334, 0.5756], ["Si", 0.1665, 0.666, 0.5345], ["Si", 0.3336, 0.0008, 0.5347], ["Si", 0.1666, 0.1666, 0.5353], ["Si", 0.3324, 0.4995, 0.5348], ["Si", 0.5, 0.8338, 0.5337], ["Si", 0.4994, 0.3326, 0.5352], ["Si", 0.6664, 0.6663, 0.5346], ["Si", 0.8342, 0.0004, 0.535], ["Si", 0.6674, 0.1673, 0.535], ["Si", 0.8332, 0.5, 0.5349], ["Si", 0.0001, 0.8332, 0.5349], ["Si", 0.999, 0.3331, 0.5351], ["C", 0.1667, 0.5, 0.5212], ["C", 0.3333, 0.8333, 0.5212], ["C", 0.1667, 1.0, 0.5212], ["C", 0.3333, 0.3333, 0.5212], ["C", 0.5, 0.6667, 0.5212], ["C", 0.5, 0.1667, 0.5212], ["C", 0.6667, 0.5, 0.5212], ["C", 0.8333, 0.8333, 0.5212], ["C", 0.6667, 1.0, 0.5212], ["C", 0.8333, 0.3333, 0.5212], ["C", 0.0, 0.6667, 0.5212], ["C", 0.0, 0.1667, 0.5212], ["Si", 0.1667, 0.5, 0.4805], ["Si", 0.3333, 0.8333, 0.4805], ["Si", 0.1667, 1.0, 0.4805], ["Si", 0.3333, 0.3333, 0.4805], ["Si", 0.5, 0.6667, 0.4805], ["Si", 0.5, 0.1667, 0.4805], ["Si", 0.6667, 0.5, 0.4805], ["Si", 0.8333, 0.8333, 0.4805], ["Si", 0.6667, 1.0, 0.4805], ["Si", 0.8333, 0.3333, 0.4805], ["Si", 0.0, 0.6667, 0.4805], ["Si", 0.0, 0.1667, 0.4805], ["C", 0.1667, 0.6667, 0.4669], ["C", 0.3333, 0.0, 0.4669], ["C", 0.1667, 0.1667, 0.4669], ["C", 0.3333, 0.5, 0.4669], ["C", 0.5, 0.8333, 0.4669], ["C", 0.5, 0.3333, 0.4669], ["C", 0.6667, 0.6667, 0.4669], ["C", 0.8333, 0.0, 0.4669], ["C", 0.6667, 0.1667, 0.4669], ["C", 0.8333, 0.5, 0.4669], ["C", 0.0, 0.8333, 0.4669], ["C", 0.0, 0.3333, 0.4669], ["Si", 0.1667, 0.6667, 0.4264], ["Si", 0.3333, 0.0, 0.4264], ["Si", 0.1667, 0.1667, 0.4264], ["Si", 0.3333, 0.5, 0.4264], ["Si", 0.5, 0.8333, 0.4264], ["Si", 0.5, 0.3333, 0.4264], ["Si", 0.6667, 0.6667, 0.4264], ["Si", 0.8333, 0.0, 0.4264], ["Si", 0.6667, 0.1667, 0.4264], ["Si", 0.8333, 0.5, 0.4264], ["Si", 0.0, 0.8333, 0.4264], ["Si", 0.0, 0.3333, 0.4264], ["C", 1.0, 0.5, 0.413], ["C", 0.1667, 0.8333, 0.413], ["C", 0.0, 0.0, 0.413], ["C", 0.1667, 0.3333, 0.413], ["C", 0.3333, 0.6667, 0.413], ["C", 0.3333, 0.1667, 0.413], ["C", 0.5, 0.5, 0.413], ["C", 0.6667, 0.8333, 0.413], ["C", 0.5, 1.0, 0.413], ["C", 0.6667, 0.3333, 0.413], ["C", 0.8333, 0.6667, 0.413], ["C", 0.8333, 0.1667, 0.413], ["Si", 1.0, 0.5, 0.3723], ["Si", 0.1667, 0.8333, 0.3723], ["Si", 0.0, 0.0, 0.3723], ["Si", 0.1667, 0.3333, 0.3723], ["Si", 0.3333, 0.6667, 0.3723], ["Si", 0.3333, 0.1667, 0.3723], ["Si", 0.5, 0.5, 0.3723], ["Si", 0.6667, 0.8333, 0.3723], ["Si", 0.5, 1.0, 0.3723], ["Si", 0.6667, 0.3333, 0.3723], ["Si", 0.8333, 0.6667, 0.3723], ["Si", 0.8333, 0.1667, 0.3723], ["C", 0.1667, 0.6667, 0.3588], ["C", 0.3333, 0.0, 0.3588], ["C", 0.1667, 0.1667, 0.3588], ["C", 0.3333, 0.5, 0.3588], ["C", 0.5, 0.8333, 0.3588], ["C", 0.5, 0.3333, 0.3588], ["C", 0.6667, 0.6667, 0.3588], ["C", 0.8333, 0.0, 0.3588], ["C", 0.6667, 0.1667, 0.3588], ["C", 0.8333, 0.5, 0.3588], ["C", 0.0, 0.8333, 0.3588], ["C", 0.0, 0.3333, 0.3588], ["H", 0.1667, 0.6667, 0.3358], ["H", 0.3333, 0.0, 0.3358], ["H", 0.1667, 0.1667, 0.3358], ["H", 0.3333, 0.5, 0.3358], ["H", 0.5, 0.8333, 0.3358], ["H", 0.5, 0.3333, 0.3358], ["H", 0.6667, 0.6667, 0.3358], ["H", 0.8333, 0.0, 0.3358], ["H", 0.6667, 0.1667, 0.3358], ["H", 0.8333, 0.5, 0.3358], ["H", 0.0, 0.8333, 0.3358], ["H", 0.0, 0.3333, 0.3358], ["Si", 0.9987, 0.498, 0.9988], ["Si", 0.1677, 0.8371, 0.0001], ["Si", 0.0002, 0.0011, 0.0], ["Si", 0.1648, 0.3321, 0.0005], ["Si", 0.3393, 0.6673, 0.9994], ["Si", 0.3346, 0.1692, 0.0011], ["Si", 0.5005, 0.4957, 0.0004], ["Si", 0.6661, 0.8317, 0.0002], ["Si", 0.491, 0.9938, 0.9994], ["Si", 0.6646, 0.333, 0.9996], ["Si", 0.8342, 0.6662, 0.9987], ["Si", 0.8333, 0.1654, 1.0], ["C", 0.1694, 0.6679, 0.0117], ["C", 0.3317, 0.0013, 0.014], ["C", 0.1669, 0.1666, 0.0137], ["C", 0.3331, 0.4983, 0.0126], ["C", 0.501, 0.8339, 0.0137], ["C", 0.5008, 0.3325, 0.015], ["C", 0.6664, 0.6652, 0.0128], ["C", 0.8322, 0.9983, 0.0134], ["C", 0.6637, 0.1633, 0.0112], ["C", 0.8324, 0.4984, 0.0129], ["C", 0.0002, 0.8344, 0.0128], ["C", 0.9989, 0.3328, 0.0137], ["Si", 0.1673, 0.6668, 0.0533], ["Si", 0.3329, 0.0002, 0.0543], ["Si", 0.1667, 0.1665, 0.0542], ["Si", 0.333, 0.4995, 0.0538], ["Si", 0.5001, 0.8335, 0.0541], ["Si", 0.5004, 0.3334, 0.0546], ["Si", 0.6667, 0.6661, 0.0537], ["Si", 0.833, 0.9994, 0.054], ["Si", 0.6661, 0.1659, 0.0534], ["Si", 0.8328, 0.4995, 0.0535], ["Si", 0.0001, 0.8337, 0.0537], ["Si", 0.9996, 0.3334, 0.054], ["C", 0.1667, 0.5, 0.0675], ["C", 0.3333, 0.8333, 0.0675], ["C", 0.1667, 1.0, 0.0675], ["C", 0.3333, 0.3333, 0.0675], ["C", 0.5, 0.6667, 0.0675], ["C", 0.5, 0.1667, 0.0675], ["C", 0.6667, 0.5, 0.0675], ["C", 0.8333, 0.8333, 0.0675], ["C", 0.6667, 1.0, 0.0675], ["C", 0.8333, 0.3333, 0.0675], ["C", 0.0, 0.6667, 0.0675], ["C", 0.0, 0.1667, 0.0675], ["Si", 0.1667, 0.5, 0.1082], ["Si", 0.3333, 0.8333, 0.1082], ["Si", 0.1667, 1.0, 0.1082], ["Si", 0.3333, 0.3333, 0.1082], ["Si", 0.5, 0.6667, 0.1082], ["Si", 0.5, 0.1667, 0.1082], ["Si", 0.6667, 0.5, 0.1082], ["Si", 0.8333, 0.8333, 0.1082], ["Si", 0.6667, 1.0, 0.1082], ["Si", 0.8333, 0.3333, 0.1082], ["Si", 0.0, 0.6667, 0.1082], ["Si", 0.0, 0.1667, 0.1082], ["C", 0.1667, 0.6667, 0.1217], ["C", 0.3333, 0.0, 0.1217], ["C", 0.1667, 0.1667, 0.1217], ["C", 0.3333, 0.5, 0.1217], ["C", 0.5, 0.8333, 0.1217], ["C", 0.5, 0.3333, 0.1217], ["C", 0.6667, 0.6667, 0.1217], ["C", 0.8333, 0.0, 0.1217], ["C", 0.6667, 0.1667, 0.1217], ["C", 0.8333, 0.5, 0.1217], ["C", 0.0, 0.8333, 0.1217], ["C", 0.0, 0.3333, 0.1217], ["Si", 0.1667, 0.6667, 0.1623], ["Si", 0.3333, 0.0, 0.1623], ["Si", 0.1667, 0.1667, 0.1623], ["Si", 0.3333, 0.5, 0.1623], ["Si", 0.5, 0.8333, 0.1623], ["Si", 0.5, 0.3333, 0.1623], ["Si", 0.6667, 0.6667, 0.1623], ["Si", 0.8333, 0.0, 0.1623], ["Si", 0.6667, 0.1667, 0.1623], ["Si", 0.8333, 0.5, 0.1623], ["Si", 0.0, 0.8333, 0.1623], ["Si", 0.0, 0.3333, 0.1623], ["C", 1.0, 0.5, 0.1757], ["C", 0.1667, 0.8333, 0.1757], ["C", 0.0, 0.0, 0.1757], ["C", 0.1667, 0.3333, 0.1757], ["C", 0.3333, 0.6667, 0.1757], ["C", 0.3333, 0.1667, 0.1757], ["C", 0.5, 0.5, 0.1757], ["C", 0.6667, 0.8333, 0.1757], ["C", 0.5, 1.0, 0.1757], ["C", 0.6667, 0.3333, 0.1757], ["C", 0.8333, 0.6667, 0.1757], ["C", 0.8333, 0.1667, 0.1757], ["Si", 1.0, 0.5, 0.2163], ["Si", 0.1667, 0.8333, 0.2163], ["Si", 0.0, 0.0, 0.2163], ["Si", 0.1667, 0.3333, 0.2163], ["Si", 0.3333, 0.6667, 0.2163], ["Si", 0.3333, 0.1667, 0.2163], ["Si", 0.5, 0.5, 0.2163], ["Si", 0.6667, 0.8333, 0.2163], ["Si", 0.5, 1.0, 0.2163], ["Si", 0.6667, 0.3333, 0.2163], ["Si", 0.8333, 0.6667, 0.2163], ["Si", 0.8333, 0.1667, 0.2163], ["C", 0.1667, 0.6667, 0.2299], ["C", 0.3333, 0.0, 0.2299], ["C", 0.1667, 0.1667, 0.2299], ["C", 0.3333, 0.5, 0.2299], ["C", 0.5, 0.8333, 0.2299], ["C", 0.5, 0.3333, 0.2299], ["C", 0.6667, 0.6667, 0.2299], ["C", 0.8333, 0.0, 0.2299], ["C", 0.6667, 0.1667, 0.2299], ["C", 0.8333, 0.5, 0.2299], ["C", 0.0, 0.8333, 0.2299], ["C", 0.0, 0.3333, 0.2299], ["H", 0.1667, 0.6667, 0.2529], ["H", 0.3333, 0.0, 0.2529], ["H", 0.1667, 0.1667, 0.2529], ["H", 0.3333, 0.5, 0.2529], ["H", 0.5, 0.8333, 0.2529], ["H", 0.5, 0.3333, 0.2529], ["H", 0.6667, 0.6667, 0.2529], ["H", 0.8333, 0.0, 0.2529], ["H", 0.6667, 0.1667, 0.2529], ["H", 0.8333, 0.5, 0.2529], ["H", 0.0, 0.8333, 0.2529], ["H", 0.0, 0.3333, 0.2529], ["O", 0.8892, 0.1661, 0.8145], ["O", 0.894, 0.5376, 0.8476], ["Y", 0.9557, 0.0029, 0.8262], ["Y", 0.2643, 0.2466, 0.768], ["Si", 0.3147, 0.1553, 0.6597], ["O", 0.2367, 0.7462, 0.9231], ["O", 0.1603, 0.1715, 0.8115], ["Y", 0.4305, 0.3814, 0.7036], ["Y", 0.8157, 0.6224, 0.7188], ["O", 0.2895, 0.9781, 0.847], ["O", 0.8264, 0.6742, 0.6239], ["O", 0.3523, 0.1877, 0.9657], ["Si", 0.5167, 0.7528, 0.9438], ["Si", 0.3177, 0.901, 0.9411], ["O", 0.8484, 0.8344, 0.6781], ["Y", 0.954, 0.307, 0.7234], ["O", 0.8686, 0.3165, 0.772], ["Y", 0.9954, 0.6528, 0.9371], ["O", 0.2933, 0.1418, 0.7285], ["Si", 0.4946, 0.3269, 0.9513], ["O", 0.4989, 0.4716, 0.9653], ["O", 0.4578, 0.2391, 0.7874], ["O", 0.055, 0.327, 0.8682], ["O", 0.5235, 0.8478, 0.6698], ["O", 0.2058, 0.7015, 0.8569], ["Y", 0.3794, 0.1406, 0.8796], ["O", 0.3591, 0.6957, 0.6237], ["O", 0.7246, 0.6519, 0.8546], ["O", 0.414, 0.5571, 0.8628], ["O", 0.0391, 0.2203, 0.7617], ["O", 0.4587, 0.4718, 0.8049], ["Si", 0.8724, 0.655, 0.8655], ["O", 0.1274, 0.7583, 0.8068], ["O", 0.9967, 0.4974, 0.9642], ["O", 0.8913, 0.0762, 0.7037], ["O", 0.9919, 0.1735, 0.918], ["Si", 0.5199, 0.3595, 0.8131], ["O", 0.47, 0.3241, 0.8469], ["O", 0.2632, 0.683, 0.6872], ["Si", 0.1935, 0.9879, 0.7132], ["O", 0.7681, 0.3365, 0.7163], ["O", 0.1189, 0.5752, 0.7357], ["O", 0.9074, 0.0426, 0.8706], ["O", 0.3243, 0.1479, 0.6255], ["O", 0.6972, 0.193, 0.8732], ["O", 0.2084, 0.9934, 0.6772], ["Y", 0.2122, 0.6387, 0.7808], ["O", 0.152, 0.335, 0.6244], ["Y", 0.7041, 0.3258, 0.6679], ["Y", 0.3664, 0.7147, 0.8869], ["O", 0.505, 0.9869, 0.6232], ["O", 0.6578, 0.8258, 0.9646], ["Y", 0.6842, 0.3488, 0.7607], ["O", 0.3729, 0.6748, 0.9645], ["O", 0.6737, 0.5054, 0.6814], ["O", 0.7499, 0.7928, 0.7302], ["O", 0.8486, 0.6731, 0.9644], ["O", 0.8545, 0.1643, 0.9645], ["O", 0.6, 0.477, 0.7389], ["O", 0.1452, 0.3126, 0.965], ["Si", 0.1716, 0.8135, 0.8407], ["O", 0.0099, 0.8071, 0.8512], ["O", 0.1125, 0.4236, 0.8035], ["Y", 0.6455, 0.6488, 0.6523], ["O", 0.6711, 0.3348, 0.6243], ["O", 0.6929, 0.4279, 0.8079], ["Y", 0.53, 0.6407, 0.7549], ["Si", 0.5046, 0.8465, 0.6353], ["Y", 0.865, 0.3229, 0.8459], ["Si", 0.0453, 0.187, 0.8848], ["Y", 0.2557, 0.3663, 0.8387], ["O", 0.526, 0.8774, 0.9215], ["O", 0.174, 0.8524, 0.964], ["Si", 0.8698, 0.9173, 0.7092], ["O", 0.4483, 0.5862, 0.6839], ["O", 0.199, 0.1986, 0.8777], ["Si", 0.1511, 0.6925, 0.7107], ["O", 0.8369, 0.1599, 0.6257], ["O", 0.4518, 0.9662, 0.9649], ["O", 0.6389, 0.3277, 0.9642], ["O", 0.4296, 0.7032, 0.7912], ["O", 0.239, 0.2443, 0.6718], ["O", 0.7887, 0.8061, 0.8047], ["O", 0.0232, 0.9276, 0.7213], ["Y", 0.5698, 0.7135, 0.828], ["O", 0.4937, 0.3328, 0.9166], ["O", 0.4935, 0.5009, 0.6237], ["Y", 0.7003, 0.0168, 0.8918], ["Y", 0.8736, 0.6528, 0.8036], ["O", 0.2246, 0.8583, 0.7238], ["Si", 0.9785, 0.2753, 0.7878], ["Y", 0.0173, 0.8048, 0.6506], ["O", 0.6421, 0.8308, 0.6231], ["Y", 0.5706, 0.529, 0.8908], ["O", 0.4695, 0.2183, 0.6757], ["O", 0.8679, 0.584, 0.7617], ["O", 0.4644, 0.7634, 0.7272], ["Y", 0.163, 0.5097, 0.6502], ["O", 0.0054, 0.9926, 0.6256], ["O", 0.0096, 0.3495, 0.6786], ["Si", 0.4324, 0.7227, 0.6946], ["O", 0.1783, 0.8294, 0.623], ["O", 0.3359, 0.4384, 0.7418], ["O", 0.0061, 0.5147, 0.6242], ["O", 0.8507, 0.6267, 0.8993], ["Si", 0.002, 0.1706, 0.9527], ["O", 0.014, 0.6659, 0.6911], ["O", 0.5045, 0.6394, 0.9192], ["Y", 0.9896, 0.1531, 0.6553], ["O", 0.3465, 0.0199, 0.9173], ["O", 0.5681, 0.8558, 0.8617], ["O", 0.0022, 0.0264, 0.9645]]}, "definitions": "The barrier for holes is the channel's valence edge less the insulator's, and that for electrons is the insulator's conduction edge less the channel's. By our own rule, the glass's valence edge passes over one filled level for every 20 anions, which in oxides usually puts it 0.2 to 0.7 eV under the highest, and with nitrogen can put it further. Its conduction edge passes over up to as many empty levels that are spread over fewer than ten atoms.", "run_times": ["r²SCAN and HSE06 on the channel's crystal (8 atoms): 8 s on 16 vCPUs (Intel Xeon).", "melt, quench and vibrations of the glass with PET-MAD, 6 runs (108 atoms): 786 to 2,354 s each on 4 vCPUs (AMD EPYC, Intel Xeon).", "r²SCAN relaxation of the glass in the DFT code, 6 runs (108 atoms): 112 to 362 s each on 16 vCPUs (AMD EPYC, Intel Xeon).", "levels of the glass in the DFT code, once with HSE06 and twice with dielectric-dependent PBE0, 6 runs (108 atoms): 221 to 355 s each on 16 vCPUs (AMD EPYC, Intel Xeon).", "melt and quench of the insulator on the channel with PET-MAD, 10 runs (280 atoms): 1,145 to 2,139 s each on 16 vCPUs (AMD EPYC, Intel Xeon).", "r²SCAN relaxation of the stack in the DFT code, 10 runs (376 atoms): 181 to 586 s each on 16 vCPUs (AMD EPYC, Intel Xeon)."]}